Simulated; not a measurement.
{"fragment": "MoCp2Cl2", "formula": "MoC10H10Cl2", "covered_by": "(Cp)*, 3 in the cell, or 1.7 a nm²", "abbreviations": {"Cp": "cyclopentadienyl, C5H5"}, "face": "Mo(110)", "about": "Part of a network of reactions for the thermal atomic layer deposition of Mo on itself. The slab was cut from the crystal at rev-vdW-DF2's lattice (a = 3.149 Å), and is 6.7 Å thick, with its lowest 50% of atoms held. In rev-vdW-DF2's tests of this slab with Cl, CO and an adatom, a finer k-mesh than the energies' moved an energy of adsorption by up to 0.03 eV (1.5%), a wider cell (where the site was the same) by 0.02 eV (0.8%), and more held layers by 0.02 eV (0.9%), where the percentages are of those energies' mean size. ", "method": "Plane-wave PAW DFT in our DFT code. rev-vdW-DF2 made the structures and vibrations, from starts that learned potentials proposed, and r²SCAN+rVV10, optB88-vdW and RPBE are single points on those structures. optB88-vdW is close kin to rev-vdW-DF2, so their agreement shows little. RPBE has no dispersion, so it binds large fragments too weakly, to the slab and to each other. A star marks what is adsorbed. Energies are electronic, with no zero-point energy unless they say so. PET-MAD ran with D3 dispersion. The slab is Mo100, with its lowest 50 atoms held, in a cell of 1.75 nm² by 27.5 Å, with a dipole correction. Its k-mesh is 2×2 shifted for structures and 3×3 for energies, which are extrapolated from a Gaussian smearing of 0.2 eV. Each energy had a search for lower electronic states. rev-vdW-DF2's also tested for a magnet, and the other methods have spin only where it found one. In a bond or a structure the slab's atoms are marked (s) and the layer's (l), and z is from the slab's highest atom under the layer alone. Atoms count as bonded within 1.22 times the sum of their covalent radii plus 0.1 Å, and hollows of different stacking aren't told apart. Wavenumbers are with the slab held still, so by the reduced mass the stretch of a bond to one of its atoms is too low, by up to about half where that atom is much the lighter. The layer is held still too, so the stretch of a heavy atom's bond to one of its light atoms can be several times too low. The layer's copies are spectators, and whatever the equation names is added to them. Every structure has that same count, which stay whole on the slab but are arranged anew, and its energy is taken against the layer alone, as its own search arranged it, which needn't be the lowest way. What is added can squeeze the spectators into the rest of a small cell, which can cost more than on a wide face at this coverage. Only a metal atom that is added, bare or in a complex, may bond to spectators, and not if one of its ligands is their like. Any other bond to one counts as another species, and so as another step. Whether such a layer would form, or last at a process's temperature, isn't tested here.", "the_layer_alone_in_rev-vdW-DF2": {"copies_by_their_bonds": {"C to 1 Mo; C to 2 Mo (×4)": 3}}, "known_errors": ["Against 9 binding energies of H, O and small molecules on Ru, Rh and Ir, derived from measurements, the mean absolute error was 0.33 eV (29% of the mean size) in rev-vdW-DF2, 0.49 (43%) in r²SCAN+rVV10, 0.33 (29%) in optB88-vdW and 0.29 (25%) in RPBE. In rev-vdW-DF2, all of them were too strong. RPBE's error is mostly that of NH₃ and two alkanes, which it binds too weakly or not at all. In rev-vdW-DF2, 7 differences between them of over 0.2 eV (0.61 on average) were 25% off, and 100% had the right sign. So rev-vdW-DF2 missed our pass mark (0.2 eV and 25%, with differences under 50% off and 85% right in sign). Trends between faces are barely tested. No measured case had a halogen, a precursor or a large ligand, or was on Mo or a compound.", "In all 26 whole reactions that were checked against tabulated enthalpies (of metal halides, carbonyls and RuO₄), all four methods put the way from the gaseous precursor to the film too far uphill, by a mean 1.6 to 1.9 eV a molecule (47% to 57% of the mean size). Their spread doesn't show this error, and how it's shared among the steps is unknown.", "That check is of clean faces. Among spectators only two values were checked, water's binding among O on Ru and CO's barrier to burning among O on Rh (with 0.44 of a layer, against the measured 0.5), and the mean absolute error was 0.18 eV (20% of the mean size) in rev-vdW-DF2, 0.33 (37%) in r²SCAN+rVV10, 0.18 (21%) in optB88-vdW and 0.27 (30%) in RPBE. These are too few for a pass.", "A lower arrangement may exist. A fragment that is no step's reactant has seldom had such a start.", "Of 161 random states and tops on covered faces, a search twice as long from another seed found one lower by over 0.1 eV for 29 (18%), by 1.12 eV at most, and only a higher one for 25. It found one for 1 of the 2 that had none.", "In 14 random cases with no spin in the narrower cells, VASP's r²SCAN+rVV10 gave the saddles' heights over their two ends within 0.008 eV of this program's on average (1.0% of their mean size), and 0.04 eV at worst."], "search": "The learned potential PET-MAD relaxed 56 starts, and then 48 changes to the lowest. The starts brought the free molecule down onto the layer or into a hole in it, or took its poses from the clean face, so a lower form may lie behind a barrier. One more had DFT's state on the clean face, held while the spectators settled. Some were set aside, as it broke up (4 starts). Another learned potential relaxed the lowest again. DFT relaxed 5 of the proposed structures.", "reaction": "MoCp2Cl2(g) → MoCp2Cl2*", "its_energy_eV": {"covered": {"rev-vdW-DF2": -2.54, "r²SCAN+rVV10": -3.06, "optB88-vdW": -2.51, "RPBE": -0.1, "range": "2.96 eV, 144% of their mean size (0.55 eV without RPBE)", "signs": "agree"}, "clean": {"rev-vdW-DF2": -3.28, "r²SCAN+rVV10": -3.61, "optB88-vdW": -3.09, "RPBE": -0.93}}, "rise_from_the_clean_face_eV": {"rev-vdW-DF2": 0.73, "r²SCAN+rVV10": 0.55, "optB88-vdW": 0.58, "RPBE": 0.82, "range": "0.27 eV, 40% of their mean size (0.18 eV without RPBE)", "signs": "agree"}, "in_rev-vdW-DF2": {"bonded": "C to 2 Mo (×3); C to 1 Mo (×2); H to 1 Mo; Cl to 2 Mo", "bonded_on_the_clean_face": "Mo to 1 Mo; C to 2 Mo (×2); C to 1 Mo (×3); H to 1 Mo; Cl to 2 Mo; Cl to 1 Mo", "bonds_to_the_slab_Å": {"C2–Mo(s)": [2.41, 2.55], "C4–Mo(s)": [2.17], "C6–Mo(s)": [2.42, 2.61], "C8–Mo(s)": [2.29], "H9–Mo(s)": [1.95], "C10–Mo(s)": [2.4, 2.49], "Cl22–Mo(s)": [2.66, 2.67]}, "own_bonds_Å": {"C2–C4": 1.46, "Mo1–C6": 2.66, "C4–C6": 1.48, "Mo1–C8": 2.15, "C6–C8": 1.5, "C8–H9": 1.18, "C2–C10": 1.48, "C8–C10": 1.5, "Mo1–C12": 2.19, "Mo1–C14": 2.27, "C12–C14": 1.44, "Mo1–C16": 2.37, "C14–C16": 1.43, "Mo1–C18": 2.33, "C16–C18": 1.41, "Mo1–C20": 2.21, "C12–C20": 1.45, "C18–C20": 1.44, "Mo1–Cl22": 2.62, "Mo1–Cl23": 2.35}, "bader_charge_e": -1.54, "bader_charges_e": {"Mo1": 1.34, "C2": -0.23, "C4": -0.21, "C6": -0.33, "C8": -0.34, "C10": -0.26, "C12": -0.14, "C14": -0.14, "C16": -0.09, "C18": -0.13, "C20": -0.16, "Cl22": -0.64, "Cl23": -0.61}, "work_function_eV": {"the_layer_alone": 3.71, "with_it": 3.83}, "moment_of_the_cell_μB": 1.05, "wavenumbers_cm-1": "40 43 55 79 79 90 106 132 136 153 170 185 195 221 264 301 318 342 368 388 422 567 573 577 624 668 671 705 741 750 766 793 801 807 818 843 850 883 897 910 940 979 980 984 1027 1035 1048 1096 1125 1179 1185 1231 1237 1265 1284 1316 1344 1393 1414 2116 2890 3038 3058 3070 3100 3111 3136 3143 3151", "to_the_nearest_spectators_Å": ["H5–H(l) 2.04", "Cl22–H(l) 2.61", "H19–H(l) 2.99"], "structure_Å": "Mo1 0.00 0.00 3.92; C2 3.49 0.32 2.06; H3 4.46 0.27 2.55; C4 2.68 1.54 2.15; H5 2.94 2.34 2.85; C6 1.29 1.11 1.88; H7 0.45 1.79 2.13; C8 1.20 -0.36 2.17; H9 0.33 -0.98 1.67; C10 2.59 -0.86 2.00; H11 2.90 -1.80 2.48; C12 0.02 -0.94 5.90; H13 0.10 -0.32 6.78; C14 1.12 -1.53 5.17; H15 2.17 -1.46 5.43; C16 0.56 -2.29 4.10; H17 1.11 -2.84 3.34; C18 -0.85 -2.16 4.12; H19 -1.53 -2.58 3.38; C20 -1.21 -1.32 5.23; H21 -2.22 -1.07 5.54; Cl22 -1.91 0.46 2.19; Cl23 -0.17 2.16 4.83; Mo(s) 3.89 -0.82 -0.03; Mo(s) 3.00 1.76 0.01; Mo(s) 0.27 1.81 -0.20; Mo(s) 1.20 -0.84 -0.07; Mo(s) -1.53 -0.81 -0.12; Mo(s) -2.48 1.74 -0.08; H(l) 1.46 3.71 2.52; H(l) -3.35 -1.69 2.51; H(l) -0.98 -5.40 2.56"}, "doubts": ["Some of these results are doubtful; see the notes after them."], "notes_on_the_results": {"doubts": ["In rev-vdW-DF2 1 of 5 starts of MoCp2Cl2* didn't stay as they were. The lowest of those became MoH(cyclo[CCHCHCHCH])(Cp)* + 2 Cl*, 4.20 eV below the given state, which may be short-lived.", "In rev-vdW-DF2 1 of 5 starts of MoCp2Cl2* on the clean face didn't stay as they were. The lowest of those became Mo(cyclo[CCHCHCHCH])CpCl* + Cl* + H*, 3.15 eV below the given state, which may be short-lived.", "On PET-MAD 28 of 64 starts of MoCp2Cl2* on the clean face broke up, so it may split as it lands. Its state is only the lowest that stayed whole."]}, "run_times": ["a search for a fragment's layers with the learned potential PET-MAD (190 atoms): 2,971 s on 16 vCPUs (AMD EPYC).", "anneals by molecular dynamics, and relaxations with a learned potential, and not DFT (130 atoms): 124 s on one shared H100.", "relaxations with a learned potential, and not DFT, 2 runs (130 to 153 atoms): 2 to 3 s each on one shared H100.", "rev-vdW-DF2 relaxation of a slab in our DFT code, 9 runs (130 to 153 atoms): 155 to 2,947 s each on 16 vCPUs (AMD EPYC, Intel Xeon).", "rev-vdW-DF2 single point on a slab in our DFT code, with a search for lower electronic states, 2 runs (130 atoms): 338 to 773 s each on 16 vCPUs (AMD EPYC, Intel Xeon).", "a search for a fragment's poses with the learned potential PET-MAD (123 atoms): 696 s on 16 vCPUs (AMD EPYC).", "a search for a fragment's poses among spectators with the learned potential PET-MAD (153 atoms): 1,119 s on 16 vCPUs (Intel Xeon).", "a search for spectators' places around a held fragment with the learned potential PET-MAD (153 atoms): 237 s on 16 vCPUs (Intel Xeon).", "a run of our DFT code that needed more memory (130 atoms): 311 s on 16 vCPUs (AMD EPYC).", "rev-vdW-DF2 single point on a slab in our DFT code, with a search for lower electronic states, 3 runs (130 to 153 atoms): 327 to 905 s each on 32 vCPUs (Intel Xeon).", "r²SCAN+rVV10 single point on a slab in our DFT code, with a search for lower electronic states (130 atoms): 785 s on 16 vCPUs (Intel Xeon).", "optB88-vdW single point on a slab in our DFT code, with a search for lower electronic states (130 atoms): 175 s on 16 vCPUs (Intel Xeon).", "RPBE single point on a slab in our DFT code, with a search for lower electronic states (130 atoms): 107 s on 16 vCPUs (AMD EPYC).", "rev-vdW-DF2 force constants of an adsorbate by finite differences in our DFT code, 4 runs (153 atoms): 3,011 to 5,462 s each on 16 vCPUs (AMD EPYC, Intel Xeon).", "r²SCAN+rVV10 single point on a slab in our DFT code, with a search for lower electronic states (153 atoms): 535 s on 32 vCPUs (AMD EPYC).", "optB88-vdW single point on a slab in our DFT code, with a search for lower electronic states (153 atoms): 291 s on 32 vCPUs (Intel Xeon).", "RPBE single point on a slab in our DFT code, with a search for lower electronic states (153 atoms): 238 s on 32 vCPUs (AMD EPYC)."]}